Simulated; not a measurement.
{"formula": "YbNbO4", "space_group": "C2/c", "property": "relaxed structure and formation energy", "method": {"name": "r²SCAN", "program": "our DFT code", "known_error": "On oxides and halides in our tests, it missed measured formation enthalpies by 0.07 eV per atom and volumes by 1% on average."}, "notes": ["The values with spin–orbit coupling rest on a further run, with no atom moved and the spins started along c. All the others leave it out. In our tests on six compounds, our DFT code and VASP differed by 0.01 eV per atom on average in the coupling's effect on the formation energy.", "The hull is built from a list of measured and predicted phases of these elements, in the same method. Most of those were relaxed by a learned potential and then loosely by DFT, which in a few left the potential's cell as it was.", "In our tests the cohesive energies of 22 transition metals missed by 0.4 eV per atom on average, and a compound carries its elements' errors in proportion.", "A label such as O1 counts that element's sites, in the structure's order.", "The formation energy is relative to fcc Yb, bcc Nb and O₂ molecules.", "r²SCAN binds trivalent Yb too weakly, by about 0.6 eV for each Yb atom beyond its usual error, and divalent YbCl₂ by 0.4, in our tests against measurement. It also puts Yb's filled 4f levels too high, which narrows the gap of a compound of divalent Yb or closes it.", "Beside the open 4f shell of trivalent Ce, Eu or Yb, the gap in r²SCAN usually opens at the 4f levels, and was 4 to 8 times too narrow in our tests on five oxides.", "With spin–orbit coupling a gap in r²SCAN is usually too narrow, so it needn't be nearer the real one than the gap without.", "r²SCAN can choose the wrong magnetic order, or give one to a crystal that really has none."], "caution": "Some of these results are doubtful; see the notes after them.", "values": {"formation_energy_eV_per_atom": -3.265, "energy_above_hull_meV_per_atom": 0, "cohesive_energy_eV_per_atom": 6.57, "band_gap_eV": 0.9, "gap_is_direct": false, "least_direct_gap_eV": 0.94, "density_g_per_cm3": 7.67, "volume_Å3_per_atom": 11.9, "magnetic_order": "ferromagnetic", "kind_of_order_is_decided_in_this_method": false, "net_moment_μB_per_formula_unit": 1.0, "formation_energy_with_spin_orbit_eV_per_atom": -3.284, "band_gap_with_spin_orbit_eV": 0.73, "dimensions_of_bonding": 3, "is_polar": false, "nearest_neighbours_Å": {"Nb–O": 1.86, "Yb–O": 2.28}, "neighbours": {"Yb": "8 O at 2.28 to 2.37 Å", "Nb": "6 O (2 at 1.86, 2 at 1.92 and 2 at 2.44 Å) [2 more O at 2.94 Å]", "O1": "1 Nb at 1.86 Å and 2 Yb at 2.28 and 2.34 Å", "O2": "2 Nb at 1.92 and 2.44 Å and 2 Yb at 2.30 and 2.37 Å"}, "shortest_distances_of_other_pairs_Å": {"Nb–Nb": 3.47, "Yb–Nb": 3.52, "Yb–Yb": 3.71}, "lowest_mixture_of_other_formulas": [{"formula": "Yb3NbO7", "space_group": "P-1", "share_of_atoms": 0.611, "formation_energy_eV_per_atom": -3.348, "structure_is_by_analogy": true}, {"formula": "Nb2O5", "space_group": "C2/c", "share_of_atoms": 0.389, "formation_energy_eV_per_atom": -2.889, "structure_is_from": "the Materials Project"}], "energy_above_that_mixture_meV_per_atom": -96}, "measured": ["The measured optical gap is 4.9 eV, from a fit with excitons, not a Tauc plot, at room temperature, by diffuse reflectance, on a powder, taken here to be of the form with space group C2/c (Garg et al., arXiv:2401.13477, 2024).", "Measurements find no magnetic order, down to 0.3 K, by muon-spin relaxation (quoted by Kelly et al., arXiv:2601.03834, 2026).", "The measured effective moment of the f ion is 4.59 μB, from a high-temperature Curie–Weiss fit (quoted by Kelly et al., Physical Review Materials, 2026).", "Measured: band gap 4.9 eV (monoclinic fergusonite, powder, UV-vis diffuse reflectance)."], "structure": {"cell": {"a": 7.029, "b": 10.821, "c": 5.065, "beta": 132.15}, "sites": [["Yb", "4e", 0, 0.1279, 0.25], ["Nb", "4e", 0, 0.6099, 0.25], ["O", "8f", 0.1652, 0.2871, 0.6652], ["O", "8f", 0.2485, 0.4685, 0.2053]], "relaxed_in": "r²SCAN", "before_relaxation": {"source": "a calculated one from the Materials Project", "space_group": "C2/c", "cell": {"a": 7.436, "b": 10.946, "c": 5.254, "beta": 134.18}, "sites": [["Yb", "4e", 0, 0.1256, 0.25], ["Nb", "4e", 0, 0.6211, 0.25], ["O", "8f", 0.1785, 0.2822, 0.6877], ["O", "8f", 0.2405, 0.4694, 0.1787]]}}, "notes_on_the_results": {"notes": ["DFT reaches this structure both by itself and after a learned potential has taken the relaxation's first steps. No distortion of lower symmetry was looked for, except any that an order of spins or orbitals brings, so the crystal may be unstable against one.", "The lowest orders that were compared lie within 1 meV per magnetic atom of each other, so in this method the crystal would order only below about 10 K, if at all, unless other pairs of spins couple more strongly.", "Through its 8 O, Yb shares edges with 4 Yb and 4 Nb, and corners with 4 Nb. Through its 6 O, Nb shares edges with 4 Yb and 2 Nb, and corners with 4 Yb.", "Another structure of this formula, one built by analogy with a form of DyNbO₄, in space group I4_1/a, lies 2 meV per atom above the crystal, which counts as a tie, and has nearly the same volume.", "The magnetic order is undecided, since the lowest states are too close to rank with confidence.", "The gap depends on the order: in r²SCAN and on the same k-points, another state, with opposed spins and no net moment, has a gap that is 0.10 eV wider.", "The band gap is indirect, from Γ to the zone-boundary point k = (0, 1, 0). Both edges of the gap belong to the minority spin. The least direct gap within one spin lies at Γ. Here k is in the reciprocal axes of the conventional cell."]}, "run_times": {"relaxation_and_ground_state": ["Our DFT code, r²SCAN single point, 8 runs (12 atoms): from 9 s (128 k-points, light settings) to 4.2 min (288 k-points, spin-polarised) on 4 vCPUs, summing to 13 min.", "Our DFT code, r²SCAN single point, 9 runs (24 atoms, spin-polarised): from 32 s (64 k-points, light settings) to 2.2 min (144 k-points) on 16 vCPUs (AMD EPYC), summing to 8.0 min.", "Our DFT code, r²SCAN relaxation, 2 runs (12 atoms, spin-polarised): 3.3 min (72 k-points, 11 steps) and 8.0 min (128 k-points, 13 steps) on 4 vCPUs (Intel Xeon 6975P-C).", "Our DFT code, r²SCAN single point with band energies (12 atoms, 288 k-points, bands at 262 k-points, spin-polarised): 12 s on one H100 GPU.", "Our DFT code, r²SCAN single point with band energies, 2 runs (12 atoms, spin-polarised): 84 s (90 k-points, bands at 16 k-points) and 1.8 min (288 k-points, bands at 10 k-points) on 4 vCPUs (Intel Xeon).", "Our DFT code, r²SCAN+SOC single point with band energies, 2 runs (12 atoms, 90 k-points): 79 s (bands at 16 k-points) and 2.2 min (with a search for the band edges over many further k-points) on 16 vCPUs (AMD EPYC).", "Together these used 4.9 vCPU-hours and 12 s of an H100."]}}